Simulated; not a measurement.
{"step": "Al(N(CH3)2)2* + TaF5* → Al(N(CH3)2)2F* + TaF4*", "face": "Al₃Ta(110)", "about": "Part of a network of reactions for the thermal atomic layer deposition of Al3Ta on itself. The slab was cut from the crystal at rev-vdW-DF2's lattice (a = 3.846, c = 8.550 Å), and is 8.1 Å thick, with its lowest 57% of atoms held and Al outermost. In rev-vdW-DF2 it had the lowest surface energy of 23 endings of 9 low-index faces that aren't polar, each in its smallest cell, at chemical potentials midway between those of the film's equilibria with its two neighbouring solids. In rev-vdW-DF2's tests of this slab with Cl, CO and an adatom, a finer k-mesh than the energies' moved an energy of adsorption by up to 0.01 eV (0.7%), a wider cell (where the site was the same) by 0.01 eV (0.6%), and more held layers by 0.04 eV (2.3%), where the percentages are of those energies' mean size.", "method": "Plane-wave PAW DFT in our DFT code. rev-vdW-DF2 made the structures and vibrations, from starts that learned potentials proposed, and r²SCAN+rVV10, optB88-vdW and RPBE are single points on those structures. optB88-vdW is close kin to rev-vdW-DF2, so their agreement shows little, and RPBE has no dispersion, so it binds large fragments too weakly. A star marks what is adsorbed. Each fragment is alone in its cell on a clean face, where a film that grows is crowded and rough. Energies are electronic, with no zero-point energy unless they say so. The slab is Al88Ta24, with its lowest 64 atoms held, in a cell of 1.86 nm² by 25 Å, with a dipole correction. Its k-mesh is 2×2 shifted for structures and 3×3 shifted for energies, which are extrapolated from a Gaussian smearing of 0.2 eV. Each energy had a search for lower electronic states. rev-vdW-DF2's also tested for a magnet, and the other methods have spin only where it found one. Wavenumbers are with the slab held still, so by the reduced mass the stretch of a bond to one of its atoms is too low, by up to about half where that atom is much the lighter. Reactants and products are each at their lowest found, and apart, from runs that aren't among those timed here. For a metal complex that any cycle doses, a whole silane, H2, O2, O3 and N2O, that is only among the forms in which it lands from the gas. Atoms count as bonded within 1.22 times the sum of their covalent radii plus 0.1 Å, and hollows of different stacking aren't told apart.", "search": "The learned potential PET-MAD began 18 scans and 40 guesses with the bonds half made, and refined the lowest, which it also tried at 24 other places. Another learned potential climbed from 32 copies of the lowest tops. DFT tried 2 of the lowest paths, and a lower one may exist. Moves between sites and conformers are taken to be faster than the step. One calculator jumped between all these structures, which is the likely cause of any warning on its trajectory's energy.", "known_errors": ["Against 15 barriers of small molecules on Ru, Rh, Ir and NiAl, derived from measurements (three are those of functionals that match molecular beams, one of them RPBE), the mean absolute error was 0.41 eV (46% of the mean size) in rev-vdW-DF2, 0.50 (55%) in r²SCAN+rVV10, 0.35 (39%) in optB88-vdW and 0.16 (18%) in RPBE. On average rev-vdW-DF2 put the 7 from the gas 0.56 eV (77%) too low, the 5 splittings on the surface 0.29 eV (31%) too low and the 3 recombinations 0.28 eV (22%) too high. In rev-vdW-DF2, 29 differences between them of over 0.2 eV (0.87 on average) were 58% off, and 86% had the right sign. So rev-vdW-DF2 missed our pass mark (0.2 eV and 25%, with differences under 50% off and 85% right in sign). RPBE met it. Trends between faces are barely tested. No measured case had a halogen, a precursor or a large ligand, or was on Mo or a silicide.", "In all 26 whole reactions that were checked against tabulated enthalpies (of metal halides, carbonyls and RuO₄), all four methods put the way from the gaseous precursor to the film too far uphill, by a mean 1.6 to 1.9 eV a molecule (47% to 57% of the mean size). Their spread doesn't show this error, and how it's shared among the steps is unknown.", "A random 162 steps were searched again on PET-MAD alone, about three times as hard and from another seed. In rev-vdW-DF2 its top was over 0.1 eV lower (about 14% of a typical barrier) in 24, and that much higher in 11. Only 10 of the lower ones were converged saddles that lead to the products, and those were at most 0.5 eV lower.", "As a test of the program alone, VASP made r²SCAN+rVV10 single points on the same structures for 1099 steps of smaller fragments without spin. Its barriers differed from our DFT code's by a mean 0.004 eV (0.6% of their mean size), and by at most 0.03."], "outcome": "The top is a saddle that was converged on DFT's forces, with a negative curvature along its mode. DFT relaxations from its two sides gave the structures before and after it. Those could stop at 0.05 eV/Å, so either may be a shelf and no true minimum.", "top_above_the_reactants_eV": {"rev-vdW-DF2": 0.09, "r²SCAN+rVV10": 0.1, "optB88-vdW": 0.06, "RPBE": 0.2, "range": "0.14 eV, 124% of their mean size (0.04 eV without RPBE)"}, "reaction_energy_eV": {"rev-vdW-DF2": -0.9, "r²SCAN+rVV10": -0.91, "optB88-vdW": -0.91, "RPBE": -0.9, "range": "0.01 eV, 1% of their mean size (0.01 eV without RPBE)", "signs": "agree"}, "rates": {"about": "By transition-state theory, at kT/h over the highest in free energy of the top and the two sides, with no tunnelling, diffusion or count of equivalent paths. Where two fragments meet, a constant is per site, and is to be multiplied by both coverages. The adsorbate's atoms vibrate harmonically on a rigid slab, with imaginary modes and those under 50 cm⁻¹ raised to that, which understates the entropy of what is loosely bound.", "°C": [200, 300, 400], "forward": {"rev-vdW-DF2_zero_point_change_to_the_top_eV": 0.01, "rev-vdW-DF2_prefactor_over_the_top_at_300_°C_per_s": "2.6e+12", "log10_rate_constant_per_s": {"rev-vdW-DF2": [11.4, 11.6, 11.7], "r²SCAN+rVV10": [11.3, 11.5, 11.6], "optB88-vdW": [11.7, 11.9, 12.0], "RPBE": [10.2, 10.6, 10.9], "range": [1.5, 1.3, 1.1], "range_without_RPBE": [0.4, 0.4, 0.4]}}, "backward": {"rev-vdW-DF2_zero_point_change_to_the_top_eV": 0.01, "rev-vdW-DF2_prefactor_over_the_top_at_300_°C_per_s": "3.8e+12", "log10_rate_constant_per_s": {"rev-vdW-DF2": [1.9, 3.8, 5.1], "r²SCAN+rVV10": [1.7, 3.6, 5.0], "optB88-vdW": [2.1, 4.0, 5.2], "RPBE": [0.7, 2.8, 4.2], "range": [1.4, 1.2, 1.0], "range_without_RPBE": [0.4, 0.4, 0.2]}}}, "in_rev-vdW-DF2": {"apart": {"Al(N(CH3)2)2*": "Al to 4 Al and 1 Ta; N to 1 Al (×2)", "TaF5*": "Ta to 4 Al and 1 Ta; F to 1 Al (×4)", "Al(N(CH3)2)2F*": "Al to 3 Al and 1 Ta; N to 1 Al (×2); F to 1 Al", "TaF4*": "Ta to 4 Al and 1 Ta; F to 1 Al (×4)"}, "along_the_path": {"before": {"eV_against_the_top_on_the_structures_mesh": -0.05, "parting_Ta20–F25_Å": 2.23, "forming_Al1–F25_Å": 3.18, "bonded": "Al to 4 Al and 1 Ta; N to 1 Al (×2); Ta to 4 Al and 1 Ta; F to 1 Al (×4)"}, "top": {"eV_against_the_top_on_the_structures_mesh": 0.0, "parting_Ta20–F25_Å": 2.56, "forming_Al1–F25_Å": 2.71, "bonded": "Al to 4 Al and 1 Ta; N to 1 Al (×2); Ta to 4 Al and 1 Ta; F to 1 Al (×4)"}, "after": {"eV_against_the_top_on_the_structures_mesh": -0.59, "parting_Ta20–F25_Å": 3.47, "forming_Al1–F25_Å": 1.83, "bonded": "Al to 4 Al and 1 Ta; N to 1 Al (×2); Ta to 4 Al and 1 Ta; F to 1 Al (×4)"}}, "at_the_top": {"bonds_to_the_slab_Å": {"Al1–Ta(s)": [2.61], "Al1–Al(s)": [2.77, 2.79, 2.85, 2.88], "N6–Al(s)": [2.12], "N15–Al(s)": [2.19], "Ta20–Ta(s)": [2.68], "Ta20–Al(s)": [2.96, 3.0, 3.05, 3.06], "F21–Al(s)": [1.82], "F22–Al(s)": [2.0], "F23–Al(s)": [1.97], "F25–Al(s)": [1.8]}, "own_bonds_Å": {"Al1–N6": 1.95, "C2–N6": 1.48, "N6–C7": 1.48, "Al1–N15": 1.93, "C11–N15": 1.48, "N15–C16": 1.48, "Ta20–F21": 2.17, "Ta20–F22": 2.03, "Ta20–F23": 2.04, "Ta20–F24": 1.9, "Ta20–F25": 2.56}, "bader_charge_e": "not given, as its basins were doubtful", "work_function_eV": {"clean": 4.01, "with_it": 3.54}, "d_band_centre_of_the_bonded_atoms_when_clean_eV": 0.47, "largest_move_of_a_slab_atom_Å": 0.25, "wavenumbers_cm-1": "135i 61 75 87 90 99 107 112 124 133 160 162 180 189 198 199 200 229 234 245 246 250 258 277 279 286 320 339 363 378 411 417 423 434 439 454 510 554 590 884 891 1014 1016 1074 1075 1087 1089 1135 1136 1204 1206 1383 1385 1406 1410 1416 1417 1433 1438 1439 1449 1454 1458 2881 2891 2896 2900 2933 2948 2951 2954 2965 2976 3020 3122", "structure_Å": "Al1 0.00 0.00 1.32; C2 -2.41 0.80 2.81; H3 -3.47 0.55 3.00; H4 -1.93 1.05 3.77; H5 -2.38 1.69 2.17; N6 -1.73 -0.34 2.15; C7 -1.82 -1.52 3.04; H8 -2.87 -1.80 3.19; H9 -1.37 -1.31 4.03; H10 -1.29 -2.38 2.59; C11 2.34 -1.12 2.57; H12 3.41 -0.99 2.77; H13 1.87 -1.52 3.49; H14 2.22 -1.86 1.76; N15 1.72 0.17 2.19; C16 1.90 1.09 3.34; H17 1.41 2.04 3.17; H18 1.50 0.62 4.26; H19 2.98 1.28 3.50; Ta20 0.63 5.10 1.53; F21 2.48 6.19 1.78; F22 -1.36 4.87 1.91; F23 0.20 7.07 1.86; F24 1.90 3.92 2.30; F25 -0.14 2.67 1.70; Ta(s) 0.00 0.08 -1.28; Al(s) 0.24 2.53 -0.05; Al(s) -0.25 -2.48 -0.07; Al(s) 2.43 0.82 0.22; Al(s) -2.42 -0.74 0.19; Ta(s) 0.54 5.10 -1.15; Al(s) 0.65 7.71 0.05; Al(s) 3.03 6.00 0.05; Al(s) -1.96 4.38 0.07"}}, "notes": ["Whatever has over nine atoms other than H is in a wider cell than the rest. Each energy is taken against its own cell's clean slab."], "run_times": ["a search for a fragment's poses with the learned potential PET-MAD (131 atoms): 1,798 s on 16 vCPUs (Intel Xeon).", "a search for a step's saddles with the learned potential PET-MAD (137 atoms): 3,182 s on 16 vCPUs (Intel Xeon).", "rev-vdW-DF2 search for a saddle and its ends in our DFT code, with the learned potential PET-MAD choosing the steps (137 atoms): 895 s on 16 vCPUs (AMD EPYC).", "rev-vdW-DF2 relaxation of a slab in our DFT code (112 atoms): 74 s on 16 vCPUs (AMD EPYC).", "rev-vdW-DF2 single point on a slab in our DFT code, with a search for lower electronic states, 3 runs (112 to 137 atoms): 47 to 362 s each on 16 vCPUs (AMD EPYC, Intel Xeon).", "r²SCAN+rVV10 single point on a slab in our DFT code, with a search for lower electronic states, 2 runs (112 to 137 atoms): 154 to 236 s each on 16 vCPUs (AMD EPYC).", "optB88-vdW single point on a slab in our DFT code, with a search for lower electronic states, 2 runs (112 to 137 atoms): 84 to 117 s each on 16 vCPUs (AMD EPYC).", "RPBE single point on a slab in our DFT code, with a search for lower electronic states, 2 runs (112 to 137 atoms): 47 to 83 s each on 16 vCPUs (AMD EPYC).", "searches for saddles and their ends with a learned potential, and not DFT (137 atoms): 33 s on one shared H100.", "rev-vdW-DF2 force constants of an adsorbate by finite differences in our DFT code, 5 runs (137 atoms): 712 to 3,113 s each on 16 vCPUs (AMD EPYC, Intel Xeon)."]}